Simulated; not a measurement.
{"formula": "NaLi3Ni4F12", "space_group": "Im-3", "property": "effective masses", "method": {"name": "r²SCAN+U without spin–orbit coupling or phonons, as the bare bands' conductivity masses, averaged over each edge's carriers at 300 K", "program": "The DFT code and BoltzTraP2 26.3.1"}, "notes": ["The distance to the next band is the least at one k-point, among the states within 0.1 eV of the edge.", "The moments are held in their order, which a real crystal may have lost at 300 K. Another order, even of nearly the same energy, can halve or double a heavy mass.", "These masses can depend strongly on the U, and with the same U two codes differed by a quarter in one of our tests. Real carriers in such a crystal may hop as small polarons, which are left out.", "The remaining notes are on the crystal's structure and ground state.", "In our tests on five chlorides and bromides, the gap in r²SCAN with a U was up to 1.5 eV too narrow. We have tested no fluoride, whose gap may be several eV too narrow.", "r²SCAN+U can choose the wrong magnetic order, or give one to a crystal that really has none."], "caution": "Some of these results are doubtful; see the notes after them.", "values": {"electron_mass_mₑ": 8.7, "electron_density_of_states_mass_mₑ": 14, "effective_density_of_conduction_states_at_300_K_per_cm3": 1.3e+21, "distance_to_the_next_conduction_band_of_its_spin_eV": 0.0, "hole_mass_mₑ": 6.0, "hole_density_of_states_mass_mₑ": 11, "effective_density_of_valence_states_at_300_K_per_cm3": 9.7e+20, "distance_to_the_next_valence_band_of_its_spin_eV": 0.0}, "structure": {"cell": {"a": 7.488}, "sites": [["Na", "2a", 0, 0, 0], ["Li", "6b", 0, 0.5, 0.5], ["Ni", "8c", 0.25, 0.25, 0.25], ["F", "24g", 0, 0.1767, 0.309]], "relaxed_in": "r²SCAN+U (U = 2.4 eV on Ni)", "starting_structure": "a calculated one from the Alexandria database"}, "ground_state": {"method": "r²SCAN+U", "program": "dft", "energy_above_hull_meV_per_atom": 28, "magnetic_order": "antiferromagnetic"}, "notes_on_the_results": {"notes": ["Three bands of one spin meet at the conduction bottom, to within 5 meV.", "Three bands of one spin meet at the valence top, to within 5 meV.", "The magnetic cell is twice as large as the crystal's primitive cell. That folds the bands, so the next band can be the same one, brought from another wavevector."], "on_the_method": {"known_error": "We have no test on magnets or on bands as narrow as its electrons' and holes', whose masses depend strongly on the functional and the U, and whose real carriers often hop as small polarons."}}, "run_times": {"this_property": ["r²SCAN+U single point with band energies, 7 runs (40 atoms, 5×5×5 k-mesh, spin-polarised): from 41 s (bands at 44 k-points) to 2.1 min (bands at 160 k-points) on 16 vCPUs (Intel Xeon), summing to 11 min.", "BoltzTraP2, band interpolation and Boltzmann transport (40 atoms, 46 bands, 109 irreducible k-points): 7 s on 4 vCPUs (AMD EPYC).", "Together these used 3.0 vCPU-hours."]}}